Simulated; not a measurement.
{"formula": "Cu2CdGeSe4", "space_group": "Pmn2_1", "property": "point defect", "of": {"defect": "Ge on Cu's site"}, "method": {"name": "r²SCAN supercell at one k-point, searched from several starting structures in PBEsol, corrected for its size, and set against HSE06's band edges", "program": "VASP 6.6.1, with our DFT code for the band edges and the permittivity, and pydefect 0.10.1 for the correction"}, "notes": ["Charges from +3 to −1 were calculated, in a supercell of 48 atoms whose images lie 9.6 Å apart. There, at one mean-value k-point, away from Γ, VASP relaxed 20 defect structures with PBEsol, and then, with r²SCAN, the best at each charge that the defect held. A relaxation stops, often at its first step in the second functional, once it is predicted to gain under 4 meV more in the first or 8 meV in the second, and that gain is counted. One that runs out of steps may have up to 50 meV left. The size correction (after Kumagai and Oba) uses a static permittivity of 12.0 to 12.6 by axis, from our DFT code's perturbation theory with r²SCAN. That functional gives this crystal a direct gap of only 0.21 eV, so the permittivity is a rough one, from a coarse k-mesh that avoids the points of high symmetry.", "The remaining notes are on the crystal's structure and ground state.", "r²SCAN puts Cu's and Ag's filled d levels too high, so such a compound's gap is typically 0.6 to 1.1 eV too narrow, and can close."], "caution": "Some of these results are doubtful; see the notes after them.", "values": {"host_band_gap_eV": 0.94, "stable_charges": [2, 1, 0], "transition_levels": [{"charges": "+2/+1", "above_valence_band_eV": 0.07, "below_conduction_band_eV": 0.87}, {"charges": "+1/0", "above_valence_band_eV": 0.93, "below_conduction_band_eV": 0.01, "kind": "shallow donor"}], "formation_energy_with_fermi_level_at_valence_band_top_eV": {"+3": 0.79, "+2": 0.71, "+1": 0.78, "0": 1.71, "-1": 2.78}, "formation_energy_with_fermi_level_in_mid_gap_eV": 1.25, "growth_for_these_energies": {"favours_the_defect": "most", "chemical_potentials_from_elements_at_0_K_eV": {"Ge": 0.0, "Cu": -0.2}, "in_equilibrium_with": ["the phases into which the crystal would decompose, in its place", "elemental Ge", "solid GeSe₂ from the Materials Project", "solid Cu₅Ge₂Se₇ (structure by analogy)"]}, "unpaired_electrons": {"+2": 1, "+1": 0}}, "structure": {"cell": {"a": 8.102, "b": 6.891, "c": 6.62}, "sites": [["Cu", "4b", 0.2486, 0.1723, 0], ["Cd", "2a", 0, 0.3446, 0.4961], ["Ge", "2a", 0, 0.6745, 0.995], ["Se", "2a", 0, 0.3389, 0.8984], ["Se", "2a", 0, 0.7048, 0.3575], ["Se", "4b", 0.2336, 0.8463, 0.8627]], "relaxed_in": "r²SCAN", "starting_structure": "a calculated one from the Open Quantum Materials Database"}, "ground_state": {"method": "r²SCAN", "program": "our DFT code", "energy_above_hull_meV_per_atom": 6, "magnetic_order": "none"}, "notes_on_the_results": {"notes": ["Aligned by the mean electrostatic potential, HSE06's valence-band top lies 0.55 eV below r²SCAN's, and its conduction-band bottom 0.17 eV above r²SCAN's, whose gap is 0.21 eV with the supercell's settings. Unless it is said below, a deep level stays put while those edges move, so its depth changes by that edge's shift.", "The level (+1/0) is shallow: no deeper state of its electron was found by a search that began in PBEsol, and a hydrogen-like model with a calculated band mass of 0.09 free-electron masses binds it by under 0.01 eV. No negative state was found to be stable in the gap (though the crossing (+1/−1) lies only 0.06 eV inside the conduction band).", "At a charge of +2, with one unpaired electron and 67% of the atoms' spin on one Ge and four Se, it has 4 Se at 2.57 to 2.60 Å, where Cu had 4 Se at 2.40 to 2.43 Å. At a charge of +1, it has 4 Se at 2.65 to 2.70 Å, where Cu had 4 Se at 2.40 to 2.43 Å.", "At a charge of −1 it or the atoms near it can rearrange, but the best such structure that was found misses being stable by 0.13 eV where it comes nearest: it has 4 Se at 2.54 to 2.80 Å, where Cu had 4 Se at 2.40 to 2.43 Å, and lies 0.9 Å off the site, and one Se atom has moved 0.8 Å towards the defect's site.", "These energies put the crystal 6 meV per atom above its competing phases of other formulas, which is within the functional's error, so it is taken as level with them, which narrows the chemical potentials' range or fixes them.", "That near the valence-band top, and at so high a charge, (+2/+1) may not lie in the gap at all, given the error of the correction for the cell's size.", "At a charge of +3, where it isn't stable, the last carriers may be the band's own, which only so small a cell holds near the defect. The level (+2/+1) lies inside r²SCAN's own valence band, and would leave the gap if it moved with that edge to HSE06's. With so narrow a gap in r²SCAN the bands are far from parabolic, so the band mass is rough, and so is a shallow level's depth. Only the nearest neighbours are listed, so longer bonds may be left out.", "Another form of this crystal is 3 meV per atom lower, so this one may be unstable to a distortion that this supercell can't hold."], "on_the_method": {"known_error": "This sort of defect wasn't checked systematically, but donors' levels deeper than 0.1 eV were 0.4 eV from measured ones on average, and anion vacancies' 0.6 eV; formation energies were 0.5 eV off for Schottky and Frenkel pairs, nearly all in halides, and a like calculation of neutral oxygen vacancies was 0.8 eV off."}}, "run_times": {"this_property": ["Our DFT code, r²SCAN single point (16 atoms, 36 k-points): 26 s on 4 vCPUs (AMD EPYC).", "Our DFT code, HSE06 single point, 2 runs (16 atoms, 54 k-points): 4.3 to 4.7 min each on 16 vCPUs (AMD EPYC).", "Our DFT code, HSE06 single point with band energies (16 atoms, 54 k-points, bands at 4 k-points): 7.3 min on 16 vCPUs (AMD EPYC).", "Our DFT code, r²SCAN single point with band energies (16 atoms, 54 k-points, bands at 4 k-points): 33 s on 4 vCPUs (AMD EPYC).", "Our DFT code, r²SCAN DFPT permittivity and Born charges with their ground state (16 atoms, 36 k-points): 11 min on 16 vCPUs (AMD EPYC).", "Our DFT code, r²SCAN DFPT Γ-point phonons with their ground state (16 atoms, 36 k-points): 98 min on 16 vCPUs (AMD EPYC).", "pydefect, finite-size charge corrections, 21 runs: 2 to 3 s each on 4 vCPUs (AMD EPYC), summing to 50 s.", "Its runs, timed or not, include those on the perfect crystal, and any on an element, but not those behind its hull of competing phases."]}}